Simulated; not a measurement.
{"formula": "HfRh6Sb", "space_group": "P4/mmm", "property": "electric field gradients and quadrupole couplings", "method": {"name": "r²SCAN", "program": "dft", "known_error": "In our tests on 74 crystals, 83 quadrupole couplings of various elements lay typically 10% from the measured ones, and within 25% four times in five, though small ones can be far off."}, "notes": ["Spin–orbit coupling is left out, which can move the gradients at and beside Hf and Sb. In our tests it moved some heavy elements' by next to nothing, and Bi's in Bi₂Se₃ by over half."], "caution": "Some of these results are doubtful; see the notes after them.", "structure": {"cell": {"a": 5.542, "c": 3.925}, "sites": [["Hf", "1a", 0, 0, 0], ["Rh", "2f", 0, 0.5, 0], ["Rh", "4k", 0.2495, 0.2495, 0.5], ["Sb", "1c", 0.5, 0.5, 0]], "relaxed_in": "r²SCAN", "starting_structure": "a calculated one from the Alexandria database"}, "values": {"sites": null}, "ground_state": {"method": "r²SCAN", "program": "dft", "energy_above_hull_meV_per_atom": 4, "magnetic_order": "none"}, "notes_on_the_results": {"notes": ["The gradients are for atoms at rest. Vzz is the tensor's principal value of largest size, in 10²¹ V/m², and η its asymmetry. C_Q is the size of eQVzz/h, for ¹²¹Sb, which has spin 5/2 and Q = −543 mb (Stone, IAEA, INDC(NDS)-0833, 2021). A site's number counts its element's sites in the structure's order. None is given as a value, since a gradient at Sb didn't settle.", "The gradient at Sb didn't settle, since its Vzz of about −0.05 changes by 0.05 on a coarser mesh of k-points.", "Vzz at other sites: Hf −8.82, Rh1 −5.75, Rh2 −5.05.", "At another element's site that isn't called unsure, a coarser mesh of k-points may change the gradient by up to a quarter, or by 0.04 × 10²¹ V/m² where it is small."]}, "run_times": {"this_property": ["r²SCAN single point with electric field gradients (8 atoms, 3,328 k-points): 18 s on 16 vCPUs (AMD EPYC).", "r²SCAN single point with electric field gradients (8 atoms, 1,568 k-points): 41 s on 4 vCPUs (AMD EPYC).", "Together these used 7.5 vCPU-minutes."]}}